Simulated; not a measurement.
{"formula": "Ba4Te3Se", "space_group": "Cmmm", "property": "spin–orbit splittings at the band edges", "method": {"name": "r²SCAN with spin–orbit coupling", "program": "dft", "known_error": "In our tests on 11 semiconductors with no atom heavier than tellurium, r²SCAN's split-off energies were typically 5% under the measured ones (in Carrier and Wei, arXiv:cond-mat/0403409), while its gaps are usually too narrow, and its spin splittings have had only one test against measurement (Sakano et al., arXiv:1205.3005)."}, "notes": ["The bands, and so the gap, were made self-consistent with spin–orbit coupling, with no atom moved.", "The crystal has an inversion, which with time reversal keeps every level twofold, so no band's spins are split.", "The remaining notes are on the crystal's structure and ground state.", "The gap in r²SCAN+rVV10 is typically 20 to 30% too narrow, by our tests.", "With spin–orbit coupling a gap in r²SCAN+rVV10 is usually too narrow, so it needn't be nearer the real one than the gap without."], "caution": "Some of these results are doubtful; see the notes after them.", "structure": {"cell": {"a": 9.788, "b": 13.833, "c": 4.888}, "sites": [["Ba", "4g", 0.2403, 0, 0], ["Ba", "4j", 0, 0.2448, 0.5], ["Te", "2c", 0.5, 0, 0.5], ["Te", "4e", 0.25, 0.25, 0], ["Se", "2d", 0, 0, 0.5]], "relaxed_in": "r²SCAN+rVV10", "starting_structure": "a calculated one from the Alexandria database"}, "values": {"r²SCAN_gap_without_the_coupling_eV": 1.97, "r²SCAN_gap_with_the_coupling_eV": 1.74, "valence_top_at": "Γ", "conduction_bottom_at": "Γ", "valence_spin_splitting_meV": 0, "valence_spin_splitting_coefficient_α_eV_Å": 0, "conduction_spin_splitting_meV": 0, "conduction_spin_splitting_coefficient_α_eV_Å": 0}, "ground_state": {"method": "r²SCAN+rVV10", "program": "dft", "energy_above_hull_meV_per_atom": 15, "magnetic_order": "none"}, "notes_on_the_results": {"notes": ["Without the coupling, the valence edge at Γ has three levels within 48 meV. With it, the second pair of levels there lies 32 meV lower than the first, and the third 352 meV lower. The closest fit to one threefold level has a split-off energy of 334 meV. That doesn't count as a value, since without the coupling another level lies only 296 meV beyond them, and may be among those pairs.", "Without the coupling, the conduction edge isn't a threefold level that lies clear of the other bands, so it gets no split-off energy."]}, "run_times": {"this_property": ["r²SCAN single point, 2 runs (8 atoms): 8 s (32 k-points) and 12 s (120 k-points) on 4 vCPUs (AMD EPYC).", "r²SCAN single point with band energies, 2 runs (8 atoms, 32 k-points): 11 s (bands at 18 k-points) and 16 s (bands at 45 k-points) on 4 vCPUs (AMD EPYC).", "r²SCAN+SOC single point with band energies (8 atoms, 32 k-points, with a search for the band edges over many further k-points): 20 s on 16 vCPUs (AMD EPYC).", "Together these used 8.5 vCPU-minutes."]}}